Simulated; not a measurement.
{"series": "the Ge vacancy in a stack of Si₀.₅Ge₀.₅ on Si(001), by its depth at interface 1, the (001) interface of Si₀.₅Ge₀.₅ under Si", "what_changes": "its depth, and with it the local bonds and strain, and the potential of any built-in field, which in a glass is an accident of this small cell", "about": "These values are gathered from the members' own records, and the series may have further members that aren't given here. A pair of members is compared in the methods that have both. The methods disagree on it if two put it in opposite orders, each by more than any stated margin, and it's otherwise too close to tell if one is within that margin. Signs are counted likewise. A percentage is null where the mean size is within the margin. Agreement between methods doesn't show that they're right.", "quantities": [{"quantity": "the level 0/−1, in eV over the valence edge of Si₀.₅Ge₀.₅", "methods_and_checks": ["Plane-wave PAW DFT, with waves that fade out about a cutoff of 510 eV and end at 561, the one k-point (¼, ¼, ¼) and 0.01 eV of Gaussian smearing. The meta-GGA r²SCAN and the screened hybrid HSE06 each relaxed all the atoms, at a fixed lattice. Each cell is a periodic stack of 200 to 350 atoms or so, and a charge's images are corrected for in a model of layered dielectrics. Each charge has the lowest form that a search found near that site with the charge kept at the defect. Where a level lies outside the stack's gap, one of its charges is only metastable, and may lie several eV over a form that gives its carrier to the bands. A layer's band edges are calculated apart, in the same functional on a k-mesh, and lined up by the potential at its inner atoms. They are the bulk material's, and lack a thin layer's confinement, though a monolayer's are those of the lone sheet. A crystal's have r²SCAN's shift from spin–orbit coupling, which nothing else has, and a glass's lie in the tails of its bands. Against 10 measured levels of dangling bonds at Si and SiC under SiO₂, HSE06 was 0.58 eV off on average (28% of the gap). That failed our check, as it did no better between like cases than predicting no change. On Si its +1/0 levels were on average 0.31 eV too low (28%), and its 0/−1 levels 0.13 eV too high (12%). On SiC those of a C adatom over a second-layer C, which may not be the measured centre, were 2.01 eV too high (62%). Against 46 measured levels of main-group defects in bulk crystals, placed in the middle of such stacks' channels, HSE06 gave a value for 43, and was 0.13 eV off on average (7% of the gap). That missed our marks, but beat predicting no change between like cases. Against 24 measured levels of transition metals placed likewise, HSE06 was 0.18 eV off on average (13% of the gap). That passed our check. Against 7 measured valence offsets of heterojunctions, HSE06 was 0.12 eV off on average (23% of their size). That missed our marks, but beat predicting no change between like cases. HSE06's isotropic hyperfine couplings were a median of 22% from 9 measured ones. That missed our marks, but beat predicting no change between like cases."], "members": [{"member": "7.8 Å into the Si₀.₅Ge₀.₅ from interface 1, the (001) interface of Si₀.₅Ge₀.₅ under Si (at Ge64, which was bonded to two Ge and two Si)", "note": "In r²SCAN charge 0 lies 0.19 eV lower, by its relaxation alone, once the defect has moved to a site nearby, which isn't counted here. In r²SCAN charge −1 lies 0.14 eV lower, by its relaxation alone, once the defect has moved to a site nearby, which isn't counted here.", "HSE06": 0.34, "HISS": 0.5, "TASK": 0.21, "r²SCAN": 0.13}, {"member": "4.9 Å into the Si₀.₅Ge₀.₅ from interface 1, the (001) interface of Si₀.₅Ge₀.₅ under Si (at Ge89, which was bonded to two Ge and two Si)", "HSE06": 0.38, "HISS": 0.52, "TASK": 0.27, "r²SCAN": 0.18}, {"member": "3.5 Å into the Si₀.₅Ge₀.₅ from interface 1, the (001) interface of Si₀.₅Ge₀.₅ under Si (at Ge99, which was bonded to two Ge and two Si)", "note": "In r²SCAN charge 0 lies 0.13 eV lower, by its relaxation alone, once the defect has moved to a site nearby, which isn't counted here.", "HSE06": 0.31, "HISS": 0.48, "TASK": 0.18, "r²SCAN": 0.1}, {"member": "2.1 Å into the Si₀.₅Ge₀.₅ from interface 1, the (001) interface of Si₀.₅Ge₀.₅ under Si (at Ge101, which was bonded to two Ge and two Si)", "HSE06": 0.3, "HISS": 0.46, "TASK": 0.15, "r²SCAN": 0.09}, {"member": "0.7 Å into the Si₀.₅Ge₀.₅ from interface 1, the (001) interface of Si₀.₅Ge₀.₅ under Si (at Ge111, which was bonded to three Si and one Ge)", "note": "In HSE06 these two charges are never the lowest together. In r²SCAN charge 0 lies 0.31 eV lower, by its relaxation alone, once the defect has moved to a site nearby, which isn't counted here. In r²SCAN charge −1 lies 0.30 eV lower, by its relaxation alone, once the defect has moved to a site nearby, which isn't counted here.", "HSE06": 0.33, "HISS": 0.47, "TASK": 0.25, "r²SCAN": 0.14}], "agreement": {"margin": 0.05, "HISS against HSE06": {"on_each_member's_sign": {"agree": 5, "disagree": 0}, "on_each_pair's_order": {"agree": 1, "disagree": 0, "too_close_to_tell": 9}, "mean_difference": 0.154, "mean_absolute_difference_as_percent_of_the_mean_size": 46.4, "mean_absolute_difference_in_changes_between_members_as_percent_of_their_mean_size": null}, "TASK against HSE06": {"on_each_member's_sign": {"agree": 5, "disagree": 0}, "on_each_pair's_order": {"agree": 2, "disagree": 0, "too_close_to_tell": 8}, "mean_difference": -0.12, "mean_absolute_difference_as_percent_of_the_mean_size": 36.1, "mean_absolute_difference_in_changes_between_members_as_percent_of_their_mean_size": null}, "r²SCAN against HSE06": {"on_each_member's_sign": {"agree": 5, "disagree": 0}, "on_each_pair's_order": {"agree": 2, "disagree": 0, "too_close_to_tell": 8}, "mean_difference": -0.204, "mean_absolute_difference_as_percent_of_the_mean_size": 61.4, "mean_absolute_difference_in_changes_between_members_as_percent_of_their_mean_size": null}}}, {"quantity": "the level −1/−2, in eV over the valence edge of Si₀.₅Ge₀.₅", "methods_and_checks": ["Plane-wave PAW DFT, with waves that fade out about a cutoff of 510 eV and end at 561, the one k-point (¼, ¼, ¼) and 0.01 eV of Gaussian smearing. The meta-GGA r²SCAN and the screened hybrid HSE06 each relaxed all the atoms, at a fixed lattice. Each cell is a periodic stack of 200 to 350 atoms or so, and a charge's images are corrected for in a model of layered dielectrics. Each charge has the lowest form that a search found near that site with the charge kept at the defect. Where a level lies outside the stack's gap, one of its charges is only metastable, and may lie several eV over a form that gives its carrier to the bands. A layer's band edges are calculated apart, in the same functional on a k-mesh, and lined up by the potential at its inner atoms. They are the bulk material's, and lack a thin layer's confinement, though a monolayer's are those of the lone sheet. A crystal's have r²SCAN's shift from spin–orbit coupling, which nothing else has, and a glass's lie in the tails of its bands. Against 10 measured levels of dangling bonds at Si and SiC under SiO₂, HSE06 was 0.58 eV off on average (28% of the gap). That failed our check, as it did no better between like cases than predicting no change. On Si its +1/0 levels were on average 0.31 eV too low (28%), and its 0/−1 levels 0.13 eV too high (12%). On SiC those of a C adatom over a second-layer C, which may not be the measured centre, were 2.01 eV too high (62%). Against 46 measured levels of main-group defects in bulk crystals, placed in the middle of such stacks' channels, HSE06 gave a value for 43, and was 0.13 eV off on average (7% of the gap). That missed our marks, but beat predicting no change between like cases. Against 24 measured levels of transition metals placed likewise, HSE06 was 0.18 eV off on average (13% of the gap). That passed our check. Against 7 measured valence offsets of heterojunctions, HSE06 was 0.12 eV off on average (23% of their size). That missed our marks, but beat predicting no change between like cases. HSE06's isotropic hyperfine couplings were a median of 22% from 9 measured ones. That missed our marks, but beat predicting no change between like cases."], "members": [{"member": "7.8 Å into the Si₀.₅Ge₀.₅ from interface 1, the (001) interface of Si₀.₅Ge₀.₅ under Si (at Ge64, which was bonded to two Ge and two Si)", "note": "In r²SCAN charge 0 lies 0.19 eV lower, by its relaxation alone, once the defect has moved to a site nearby, which isn't counted here. In r²SCAN charge −1 lies 0.14 eV lower, by its relaxation alone, once the defect has moved to a site nearby, which isn't counted here.", "HSE06": 0.47, "HISS": 0.72, "TASK": 0.27, "r²SCAN": 0.26}, {"member": "4.9 Å into the Si₀.₅Ge₀.₅ from interface 1, the (001) interface of Si₀.₅Ge₀.₅ under Si (at Ge89, which was bonded to two Ge and two Si)", "HSE06": 0.53, "HISS": 0.8, "TASK": 0.31, "r²SCAN": 0.3}, {"member": "3.5 Å into the Si₀.₅Ge₀.₅ from interface 1, the (001) interface of Si₀.₅Ge₀.₅ under Si (at Ge99, which was bonded to two Ge and two Si)", "note": "In r²SCAN charge 0 lies 0.13 eV lower, by its relaxation alone, once the defect has moved to a site nearby, which isn't counted here.", "HSE06": 0.42, "HISS": 0.67, "TASK": 0.22, "r²SCAN": 0.2}, {"member": "2.1 Å into the Si₀.₅Ge₀.₅ from interface 1, the (001) interface of Si₀.₅Ge₀.₅ under Si (at Ge101, which was bonded to two Ge and two Si)", "HSE06": 0.45, "HISS": 0.72, "TASK": 0.28, "r²SCAN": 0.23}, {"member": "0.7 Å into the Si₀.₅Ge₀.₅ from interface 1, the (001) interface of Si₀.₅Ge₀.₅ under Si (at Ge111, which was bonded to three Si and one Ge)", "note": "In HSE06 these two charges are never the lowest together. In r²SCAN charge 0 lies 0.31 eV lower, by its relaxation alone, once the defect has moved to a site nearby, which isn't counted here. In r²SCAN charge −1 lies 0.30 eV lower, by its relaxation alone, once the defect has moved to a site nearby, which isn't counted here.", "HSE06": 0.32, "HISS": 0.62, "TASK": 0.11, "r²SCAN": 0.1}], "agreement": {"margin": 0.05, "HISS against HSE06": {"on_each_member's_sign": {"agree": 5, "disagree": 0}, "on_each_pair's_order": {"agree": 6, "disagree": 0, "too_close_to_tell": 4}, "mean_difference": 0.268, "mean_absolute_difference_as_percent_of_the_mean_size": 61.2, "mean_absolute_difference_in_changes_between_members_as_percent_of_their_mean_size": 25.5}, "TASK against HSE06": {"on_each_member's_sign": {"agree": 5, "disagree": 0}, "on_each_pair's_order": {"agree": 5, "disagree": 0, "too_close_to_tell": 5}, "mean_difference": -0.2, "mean_absolute_difference_as_percent_of_the_mean_size": 45.7, "mean_absolute_difference_in_changes_between_members_as_percent_of_their_mean_size": 23.4}, "r²SCAN against HSE06": {"on_each_member's_sign": {"agree": 5, "disagree": 0}, "on_each_pair's_order": {"agree": 6, "disagree": 0, "too_close_to_tell": 4}, "mean_difference": -0.22, "mean_absolute_difference_as_percent_of_the_mean_size": 50.2, "mean_absolute_difference_in_changes_between_members_as_percent_of_their_mean_size": 8.5}}}, {"quantity": "the formation energy of charge 0, in eV, with atoms exchanged with their elements", "methods_and_checks": ["Plane-wave PAW DFT, with waves that fade out about a cutoff of 510 eV and end at 561, the one k-point (¼, ¼, ¼) and 0.01 eV of Gaussian smearing. The meta-GGA r²SCAN and the screened hybrid HSE06 each relaxed all the atoms, at a fixed lattice. Each cell is a periodic stack of 200 to 350 atoms or so, and a charge's images are corrected for in a model of layered dielectrics. Each charge has the lowest form that a search found near that site with the charge kept at the defect. Where a level lies outside the stack's gap, one of its charges is only metastable, and may lie several eV over a form that gives its carrier to the bands. A layer's band edges are calculated apart, in the same functional on a k-mesh, and lined up by the potential at its inner atoms. They are the bulk material's, and lack a thin layer's confinement, though a monolayer's are those of the lone sheet. A crystal's have r²SCAN's shift from spin–orbit coupling, which nothing else has, and a glass's lie in the tails of its bands. Against 10 measured levels of dangling bonds at Si and SiC under SiO₂, HSE06 was 0.58 eV off on average (28% of the gap). That failed our check, as it did no better between like cases than predicting no change. On Si its +1/0 levels were on average 0.31 eV too low (28%), and its 0/−1 levels 0.13 eV too high (12%). On SiC those of a C adatom over a second-layer C, which may not be the measured centre, were 2.01 eV too high (62%). Against 46 measured levels of main-group defects in bulk crystals, placed in the middle of such stacks' channels, HSE06 gave a value for 43, and was 0.13 eV off on average (7% of the gap). That missed our marks, but beat predicting no change between like cases. Against 24 measured levels of transition metals placed likewise, HSE06 was 0.18 eV off on average (13% of the gap). That passed our check. Against 7 measured valence offsets of heterojunctions, HSE06 was 0.12 eV off on average (23% of their size). That missed our marks, but beat predicting no change between like cases. HSE06's isotropic hyperfine couplings were a median of 22% from 9 measured ones. That missed our marks, but beat predicting no change between like cases."], "members": [{"member": "7.8 Å into the Si₀.₅Ge₀.₅ from interface 1, the (001) interface of Si₀.₅Ge₀.₅ under Si (at Ge64, which was bonded to two Ge and two Si)", "note": "In r²SCAN charge 0 lies 0.19 eV lower, by its relaxation alone, once the defect has moved to a site nearby, which isn't counted here. In r²SCAN charge −1 lies 0.14 eV lower, by its relaxation alone, once the defect has moved to a site nearby, which isn't counted here.", "HSE06": 3.23, "HISS": 3.92, "r²SCAN": 3.07}, {"member": "4.9 Å into the Si₀.₅Ge₀.₅ from interface 1, the (001) interface of Si₀.₅Ge₀.₅ under Si (at Ge89, which was bonded to two Ge and two Si)", "HSE06": 3.08, "HISS": 3.77, "r²SCAN": 2.96}, {"member": "3.5 Å into the Si₀.₅Ge₀.₅ from interface 1, the (001) interface of Si₀.₅Ge₀.₅ under Si (at Ge99, which was bonded to two Ge and two Si)", "note": "In r²SCAN charge 0 lies 0.13 eV lower, by its relaxation alone, once the defect has moved to a site nearby, which isn't counted here.", "HSE06": 3.23, "HISS": 3.92, "r²SCAN": 3.09}, {"member": "2.1 Å into the Si₀.₅Ge₀.₅ from interface 1, the (001) interface of Si₀.₅Ge₀.₅ under Si (at Ge101, which was bonded to two Ge and two Si)", "HSE06": 3.22, "HISS": 3.91, "r²SCAN": 3.09}, {"member": "0.7 Å into the Si₀.₅Ge₀.₅ from interface 1, the (001) interface of Si₀.₅Ge₀.₅ under Si (at Ge111, which was bonded to three Si and one Ge)", "note": "In r²SCAN charge 0 lies 0.31 eV lower, by its relaxation alone, once the defect has moved to a site nearby, which isn't counted here. In r²SCAN charge −1 lies 0.30 eV lower, by its relaxation alone, once the defect has moved to a site nearby, which isn't counted here.", "HSE06": 3.44, "HISS": 4.11, "r²SCAN": 3.31}], "agreement": {"margin": 0.05, "all methods": {"on_each_member's_sign": {"agree": 5, "disagree": 0}, "on_each_pair's_order": {"agree": 7, "disagree": 0, "too_close_to_tell": 3}}, "HISS against HSE06": {"on_each_member's_sign": {"agree": 5, "disagree": 0}, "on_each_pair's_order": {"agree": 7, "disagree": 0, "too_close_to_tell": 3}, "mean_difference": 0.686, "mean_absolute_difference_as_percent_of_the_mean_size": 21.2, "mean_absolute_difference_in_changes_between_members_as_percent_of_their_mean_size": 5.5}, "r²SCAN against HSE06": {"on_each_member's_sign": {"agree": 5, "disagree": 0}, "on_each_pair's_order": {"agree": 7, "disagree": 0, "too_close_to_tell": 3}, "mean_difference": -0.136, "mean_absolute_difference_as_percent_of_the_mean_size": 4.2, "mean_absolute_difference_in_changes_between_members_as_percent_of_their_mean_size": 12.3}}}, {"quantity": "the formation energy of charge −1, in eV, with atoms exchanged with their elements and the Fermi level at the valence edge of Si₀.₅Ge₀.₅", "methods_and_checks": ["Plane-wave PAW DFT, with waves that fade out about a cutoff of 510 eV and end at 561, the one k-point (¼, ¼, ¼) and 0.01 eV of Gaussian smearing. The meta-GGA r²SCAN and the screened hybrid HSE06 each relaxed all the atoms, at a fixed lattice. Each cell is a periodic stack of 200 to 350 atoms or so, and a charge's images are corrected for in a model of layered dielectrics. Each charge has the lowest form that a search found near that site with the charge kept at the defect. Where a level lies outside the stack's gap, one of its charges is only metastable, and may lie several eV over a form that gives its carrier to the bands. A layer's band edges are calculated apart, in the same functional on a k-mesh, and lined up by the potential at its inner atoms. They are the bulk material's, and lack a thin layer's confinement, though a monolayer's are those of the lone sheet. A crystal's have r²SCAN's shift from spin–orbit coupling, which nothing else has, and a glass's lie in the tails of its bands. Against 10 measured levels of dangling bonds at Si and SiC under SiO₂, HSE06 was 0.58 eV off on average (28% of the gap). That failed our check, as it did no better between like cases than predicting no change. On Si its +1/0 levels were on average 0.31 eV too low (28%), and its 0/−1 levels 0.13 eV too high (12%). On SiC those of a C adatom over a second-layer C, which may not be the measured centre, were 2.01 eV too high (62%). Against 46 measured levels of main-group defects in bulk crystals, placed in the middle of such stacks' channels, HSE06 gave a value for 43, and was 0.13 eV off on average (7% of the gap). That missed our marks, but beat predicting no change between like cases. Against 24 measured levels of transition metals placed likewise, HSE06 was 0.18 eV off on average (13% of the gap). That passed our check. Against 7 measured valence offsets of heterojunctions, HSE06 was 0.12 eV off on average (23% of their size). That missed our marks, but beat predicting no change between like cases. HSE06's isotropic hyperfine couplings were a median of 22% from 9 measured ones. That missed our marks, but beat predicting no change between like cases."], "members": [{"member": "7.8 Å into the Si₀.₅Ge₀.₅ from interface 1, the (001) interface of Si₀.₅Ge₀.₅ under Si (at Ge64, which was bonded to two Ge and two Si)", "note": "In r²SCAN charge 0 lies 0.19 eV lower, by its relaxation alone, once the defect has moved to a site nearby, which isn't counted here. In r²SCAN charge −1 lies 0.14 eV lower, by its relaxation alone, once the defect has moved to a site nearby, which isn't counted here.", "HSE06": 3.57, "HISS": 4.43, "r²SCAN": 3.21}, {"member": "4.9 Å into the Si₀.₅Ge₀.₅ from interface 1, the (001) interface of Si₀.₅Ge₀.₅ under Si (at Ge89, which was bonded to two Ge and two Si)", "HSE06": 3.46, "HISS": 4.29, "r²SCAN": 3.13}, {"member": "3.5 Å into the Si₀.₅Ge₀.₅ from interface 1, the (001) interface of Si₀.₅Ge₀.₅ under Si (at Ge99, which was bonded to two Ge and two Si)", "note": "In r²SCAN charge 0 lies 0.13 eV lower, by its relaxation alone, once the defect has moved to a site nearby, which isn't counted here.", "HSE06": 3.54, "HISS": 4.4, "r²SCAN": 3.19}, {"member": "2.1 Å into the Si₀.₅Ge₀.₅ from interface 1, the (001) interface of Si₀.₅Ge₀.₅ under Si (at Ge101, which was bonded to two Ge and two Si)", "HSE06": 3.52, "HISS": 4.37, "r²SCAN": 3.18}, {"member": "0.7 Å into the Si₀.₅Ge₀.₅ from interface 1, the (001) interface of Si₀.₅Ge₀.₅ under Si (at Ge111, which was bonded to three Si and one Ge)", "note": "In r²SCAN charge 0 lies 0.31 eV lower, by its relaxation alone, once the defect has moved to a site nearby, which isn't counted here. In r²SCAN charge −1 lies 0.30 eV lower, by its relaxation alone, once the defect has moved to a site nearby, which isn't counted here.", "HSE06": 3.77, "HISS": 4.58, "r²SCAN": 3.44}], "agreement": {"margin": 0.05, "all methods": {"on_each_member's_sign": {"agree": 5, "disagree": 0}, "on_each_pair's_order": {"agree": 6, "disagree": 0, "too_close_to_tell": 4}}, "HISS against HSE06": {"on_each_member's_sign": {"agree": 5, "disagree": 0}, "on_each_pair's_order": {"agree": 7, "disagree": 0, "too_close_to_tell": 3}, "mean_difference": 0.842, "mean_absolute_difference_as_percent_of_the_mean_size": 23.6, "mean_absolute_difference_in_changes_between_members_as_percent_of_their_mean_size": 19.4}, "r²SCAN against HSE06": {"on_each_member's_sign": {"agree": 5, "disagree": 0}, "on_each_pair's_order": {"agree": 6, "disagree": 0, "too_close_to_tell": 4}, "mean_difference": -0.342, "mean_absolute_difference_as_percent_of_the_mean_size": 9.6, "mean_absolute_difference_in_changes_between_members_as_percent_of_their_mean_size": 11.9}}}, {"quantity": "the formation energy of charge −2, in eV, with atoms exchanged with their elements and the Fermi level at the valence edge of Si₀.₅Ge₀.₅", "methods_and_checks": ["Plane-wave PAW DFT, with waves that fade out about a cutoff of 510 eV and end at 561, the one k-point (¼, ¼, ¼) and 0.01 eV of Gaussian smearing. The meta-GGA r²SCAN and the screened hybrid HSE06 each relaxed all the atoms, at a fixed lattice. Each cell is a periodic stack of 200 to 350 atoms or so, and a charge's images are corrected for in a model of layered dielectrics. Each charge has the lowest form that a search found near that site with the charge kept at the defect. Where a level lies outside the stack's gap, one of its charges is only metastable, and may lie several eV over a form that gives its carrier to the bands. A layer's band edges are calculated apart, in the same functional on a k-mesh, and lined up by the potential at its inner atoms. They are the bulk material's, and lack a thin layer's confinement, though a monolayer's are those of the lone sheet. A crystal's have r²SCAN's shift from spin–orbit coupling, which nothing else has, and a glass's lie in the tails of its bands. Against 10 measured levels of dangling bonds at Si and SiC under SiO₂, HSE06 was 0.58 eV off on average (28% of the gap). That failed our check, as it did no better between like cases than predicting no change. On Si its +1/0 levels were on average 0.31 eV too low (28%), and its 0/−1 levels 0.13 eV too high (12%). On SiC those of a C adatom over a second-layer C, which may not be the measured centre, were 2.01 eV too high (62%). Against 46 measured levels of main-group defects in bulk crystals, placed in the middle of such stacks' channels, HSE06 gave a value for 43, and was 0.13 eV off on average (7% of the gap). That missed our marks, but beat predicting no change between like cases. Against 24 measured levels of transition metals placed likewise, HSE06 was 0.18 eV off on average (13% of the gap). That passed our check. Against 7 measured valence offsets of heterojunctions, HSE06 was 0.12 eV off on average (23% of their size). That missed our marks, but beat predicting no change between like cases. HSE06's isotropic hyperfine couplings were a median of 22% from 9 measured ones. That missed our marks, but beat predicting no change between like cases."], "members": [{"member": "7.8 Å into the Si₀.₅Ge₀.₅ from interface 1, the (001) interface of Si₀.₅Ge₀.₅ under Si (at Ge64, which was bonded to two Ge and two Si)", "note": "In r²SCAN charge 0 lies 0.19 eV lower, by its relaxation alone, once the defect has moved to a site nearby, which isn't counted here. In r²SCAN charge −1 lies 0.14 eV lower, by its relaxation alone, once the defect has moved to a site nearby, which isn't counted here.", "HSE06": 4.03, "HISS": 5.15, "r²SCAN": 3.46}, {"member": "4.9 Å into the Si₀.₅Ge₀.₅ from interface 1, the (001) interface of Si₀.₅Ge₀.₅ under Si (at Ge89, which was bonded to two Ge and two Si)", "HSE06": 3.98, "HISS": 5.09, "r²SCAN": 3.44}, {"member": "3.5 Å into the Si₀.₅Ge₀.₅ from interface 1, the (001) interface of Si₀.₅Ge₀.₅ under Si (at Ge99, which was bonded to two Ge and two Si)", "note": "In r²SCAN charge 0 lies 0.13 eV lower, by its relaxation alone, once the defect has moved to a site nearby, which isn't counted here.", "HSE06": 3.96, "HISS": 5.07, "r²SCAN": 3.39}, {"member": "2.1 Å into the Si₀.₅Ge₀.₅ from interface 1, the (001) interface of Si₀.₅Ge₀.₅ under Si (at Ge101, which was bonded to two Ge and two Si)", "HSE06": 3.97, "HISS": 5.09, "r²SCAN": 3.4}, {"member": "0.7 Å into the Si₀.₅Ge₀.₅ from interface 1, the (001) interface of Si₀.₅Ge₀.₅ under Si (at Ge111, which was bonded to three Si and one Ge)", "note": "In r²SCAN charge 0 lies 0.31 eV lower, by its relaxation alone, once the defect has moved to a site nearby, which isn't counted here. In r²SCAN charge −1 lies 0.30 eV lower, by its relaxation alone, once the defect has moved to a site nearby, which isn't counted here.", "HSE06": 4.1, "HISS": 5.2, "r²SCAN": 3.54}], "agreement": {"margin": 0.05, "all methods": {"on_each_member's_sign": {"agree": 5, "disagree": 0}, "on_each_pair's_order": {"agree": 5, "disagree": 0, "too_close_to_tell": 5}}, "HISS against HSE06": {"on_each_member's_sign": {"agree": 5, "disagree": 0}, "on_each_pair's_order": {"agree": 5, "disagree": 0, "too_close_to_tell": 5}, "mean_difference": 1.11, "mean_absolute_difference_as_percent_of_the_mean_size": 27.7, "mean_absolute_difference_in_changes_between_members_as_percent_of_their_mean_size": 14.7}, "r²SCAN against HSE06": {"on_each_member's_sign": {"agree": 5, "disagree": 0}, "on_each_pair's_order": {"agree": 6, "disagree": 0, "too_close_to_tell": 4}, "mean_difference": -0.562, "mean_absolute_difference_as_percent_of_the_mean_size": 14.0, "mean_absolute_difference_in_changes_between_members_as_percent_of_their_mean_size": 20.6}}}]}